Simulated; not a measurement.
{"formula": "Sr2GaGe6", "space_group": "C2/m", "property": "orbital make-up of the electronic states", "method": {"name": "r²SCAN, with Löwdin's projections of the states", "program": "our DFT code", "known_error": "In our tests on 61 crystals, our DFT code and VASP agreed within 0.05 eV on a centre and 1 point on a share nine times in ten, but another choice of orbitals often changes a share by 10 to 60% of itself, and typically moves a centre by 0.1 eV, or by 0.3 for an early metal's d and 0.7 for a metal's p."}, "notes": ["Our DFT code projects the states on free atoms' orbitals, made orthogonal by Löwdin's method, and our own script averages over energy, so counts and shares are approximate.", "A shell's centre is the mean energy of the middle 80% of its filled states, over all its element's atoms, and its marks are the means around their 10% and 90% points. Its count includes its share of the bonds, so a formally empty shell has one too.", "Energies are from the Fermi level, and states are counted down to −17 eV. A shell may have gaps between its marks, so its centre is a mean and needn't be a level. Weight in a distant band can pull a mark far out, and the centre too.", "Densities of states are of both spins, and are converged to about 5%, except beside narrow peaks and in dips. Those at the Fermi level are averaged over about 0.1 eV, so beside a steep edge they take in its tail.", "The rest of the states lies in shells that aren't named, such as most elements' outer s, or in no orbital, as between the atoms. Most metals' empty p shells aren't projected on, so their neighbours' counts and shares take in part of that weight.", "The empty d shell of Sr is projected on for the shares, and not for the counts.", "The d shell of Sr is wide enough to take in part of the neighbours' states, so its weight at the Fermi level can be too high."], "values": {"filled_shells": {"Ga 4s": {"electrons_per_atom": 1.2, "centre_eV": -6.87, "lower_mark_eV": -10.2, "upper_mark_eV": -3.0}, "Ga 4p": {"electrons_per_atom": 2.2, "centre_eV": -4.0, "lower_mark_eV": -9.6, "upper_mark_eV": -1.3}, "Ge 4s": {"electrons_per_atom": 1.4, "centre_eV": -8.5, "lower_mark_eV": -11.3, "upper_mark_eV": -3.9}, "Ge 4p": {"electrons_per_atom": 2.9, "centre_eV": -3.0, "lower_mark_eV": -8.1, "upper_mark_eV": -0.8}}, "states_at_the_fermi_level_per_eV_per_atom": 0.19, "mean_states_per_eV_per_atom_in_ranges_from_the_fermi_level": {"−1.5 to 0 eV": 0.34, "−0.3 to 0 eV": 0.21, "0 to 0.3 eV": 0.18, "0 to 1.5 eV": 0.31}, "shares_at_the_fermi_level_percent": {"Ge 4p": 65, "Sr 4d": 22, "Ge 4s": 6, "Ga 4p": 3, "Ga 4s": 2, "the rest": 3}, "states_at_the_fermi_level_per_eV_per_atom_of_its_element": {"Sr 4d": 0.18, "Ga 4s": 0.031, "Ga 4p": 0.044, "Ge 4s": 0.017, "Ge 4p": 0.18}}, "structure": {"cell": {"a": 8.189, "b": 9.138, "c": 11.256, "beta": 100.81}, "sites": [["Sr", "8j", 0.0843, 0.2484, 0.3341], ["Ga", "4i", 0.1973, 0, 0.7988], ["Ge", "4i", 0.0696, 0, 0.1067], ["Ge", "4i", 0.1451, 0, 0.563], ["Ge", "4i", 0.3607, 0, 0.4313], ["Ge", "4i", 0.4852, 0, 0.1071], ["Ge", "8j", 0.2227, 0.2911, 0.8916]], "relaxed_in": "r²SCAN", "starting_structure": "a calculated one from the Alexandria database"}, "ground_state": {"method": "r²SCAN", "program": "our DFT code", "energy_above_hull_meV_per_atom": 62, "magnetic_order": "none"}, "notes_on_the_results": {"notes": ["Within 1.5 eV of the Fermi level the density of states, per eV and atom and averaged over about 0.1 eV, is highest (0.44) at the upper end of that range. Within 1.5 eV of the Fermi level it is lowest (0.17) at +0.15 eV."]}, "run_times": {"this_property": ["Our DFT code, r²SCAN single point with density of states, 2 runs (18 atoms, 144 k-points, 726-point k-mesh for the density of states): 80 to 91 s each on 16 vCPUs (AMD EPYC).", "Of these, the runs added for the analysis of the shells (methods run: r²SCAN) used 24 vCPU-minutes.", "Of these, the runs added for the analysis of the Fermi level (methods run: r²SCAN) used 21 vCPU-minutes.", "A calculation may also rest on runs that weren't added for it."]}}